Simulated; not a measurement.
{"formula": "LiMoF4", "space_group": "P2_1/c", "property": "effective masses", "method": {"name": "r²SCAN+U without spin–orbit coupling or phonons, as the bare bands' conductivity masses, averaged over each edge's carriers at 300 K", "program": "The DFT code and BoltzTraP2 26.3.1"}, "notes": ["A carrier's mass is the harmonic mean over directions.", "The distance to the next band is the least at one k-point, among the states within 0.1 eV of the edge.", "The moments are held in their order, which a real crystal may have lost at 300 K. Another order, even of nearly the same energy, can halve or double a heavy mass.", "These masses can depend strongly on the U, and with the same U two codes differed by a quarter in one of our tests. Real carriers in such a crystal may hop as small polarons, which are left out.", "Coordinates of k are in the reciprocal axes of the conventional cell.", "The remaining notes are on the crystal's structure and ground state.", "The gap in r²SCAN+U may be too narrow, but a U on Mo or W can also open a gap in a crystal that is really a metal.", "r²SCAN+U can choose the wrong magnetic order, or give one to a crystal that really has none."], "caution": "Some of these results are doubtful; see the notes after them.", "values": {"electron_mass_mₑ": 2.2, "electron_masses_by_direction_mₑ": {"along c": 1.3, "along b": 1.8, "normal to the bc plane": 38}, "electron_density_of_states_mass_mₑ": 4.4, "effective_density_of_conduction_states_at_300_K_per_cm3": 2.3e+20, "conduction_bottom_at": "zone-boundary point k = (0.5, 0, 0)", "distance_to_the_next_conduction_band_of_its_spin_eV": 0.32, "hole_mass_mₑ": 12, "hole_masses_by_direction_mₑ": {"at 17° from a": 8.2, "along b": 14, "at 17° from the normal to the ab plane": 19}, "hole_density_of_states_mass_mₑ": 11, "effective_density_of_valence_states_at_300_K_per_cm3": 9.5e+20, "valence_top_at": "zone-boundary point k = (0.5, 0, −0.5)", "distance_to_the_next_valence_band_of_its_spin_eV": 0.18}, "structure": {"cell": {"a": 5.63, "b": 4.789, "c": 5.815, "beta": 113.26}, "sites": [["Li", "2a", 0, 0, 0], ["Mo", "2d", 0.5, 0, 0.5], ["F", "4e", 0.1631, 0.2165, 0.3411], ["F", "4e", 0.3389, 0.7029, 0.6555]], "relaxed_in": "r²SCAN+U (U = 2.7 eV on Mo)", "starting_structure": "a calculated one from the Alexandria database"}, "ground_state": {"method": "r²SCAN+U", "program": "dft", "energy_above_hull_meV_per_atom": 15, "magnetic_order": "antiferromagnetic"}, "notes_on_the_results": {"notes": ["HSE06 puts the conduction bottom at zone-boundary point k = (0, 0.5, 0.5), so the electrons' masses may differ from these."], "on_the_method": {"known_error": "We have no test on magnets or on bands as narrow as its holes', whose masses depend strongly on the functional and the U, and whose real carriers often hop as small polarons."}}, "run_times": {"this_property": ["r²SCAN+U single point with band energies, 5 runs (12 atoms, 256 k-points, spin-polarised): from 13 s (bands at 197 k-points) to 43 s (bands at 320 k-points) on 16 vCPUs, summing to 2.3 min.", "BoltzTraP2, band interpolation and Boltzmann transport (12 atoms, 8 bands, 741 irreducible k-points): 18 s on 4 vCPUs (AMD EPYC).", "Together these used 38 vCPU-minutes."]}}